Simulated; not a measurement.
{"material": "amorphous Sc₀.₉Zn₀.₁O₁.₄₅ on GaN", "family": "amorphous insulators on GaN and silicon carbide", "design": {"channel": "GaN", "host": "Sc", "guest": "Zn", "share": 0.1, "nitrogen": 0}, "what": "one periodic stack of partly crystallised Sc₀.₉Zn₀.₁O₁.₄₅ and GaN(0001), with two interfaces", "formula": "Ga120Sc42Zn5H18N120O77", "method": "Quenched from the melt with the learned potential PET-MAD, and partly relaxed in r²SCAN with the channel's inner planes held. The barriers use this stack's line-up, HSE06 edges for the channel, and dielectric-dependent PBE0 edges for the vibrating glass. The channel is two mirrored halves, whose backs are capped with hydrogen and face each other across a gap.", "check_against_measurements": {"summary": "Barriers for holes were compared with 18 photoemission values from three groups, mostly of simple oxides on GaN. A change of insulator within one group's values was 0.63 eV off, against 1.03 eV for predicting no change, but among the metal oxides alone it was hardly better than predicting no change. Barriers for electrons failed the same check (1.6 eV off, no better than no change), and oxynitrides, the interface's own dipole and the other properties are unchecked.", "properties": {"barrier for holes": {"bar": "missed, with an error in a change of 0.63 eV, where 0.5 was allowed and predicting no change gives 1.03", "least_change_taken_as_resolved": "0.65 eV"}}, "failed": {"barrier for electrons": "an error in a change of 1.63 eV, against a bar of 0.50 and 1.60 for predicting no change"}}, "known_limit": "Against 12 measured cases on GaN and SiC, ten of this method's conduction edges were within about 0.8 eV, as often high as low. MgO's was about 3 eV too low, and that of an oxide of Al and Ti 1.5 eV too high. So a change in the barrier for electrons between insulators was no better than predicting none.", "caveats": ["By our own rule, a cell is partly crystallised if its cations' strongest Bragg peak is over half a perfect crystal's. Glassy ones have 0.15 to 0.4 of it, and some lie between.", "The hybrid's gaps of these glasses can miss those of real films by about 2 eV either way. Silica's is 9.9 eV against a measured 8.9 (Afanas'ev and Stesmans, 2000), and MgO's barriers on GaN are 2.3 eV for holes and 0.1 for electrons, against a measured 1.2 and 2.8 (Supardan and colleagues, 2019)."], "quench_ps": 13.8, "partly_crystallised": true, "strongest_bragg_peak_of_the_cations": 0.534, "barriers_ev": {"electrons": 1.34, "holes": 1.273}, "r2scan_gap_at_one_k_point_ev": 2.178, "largest_force_left_ev_angstrom": 0.045, "structure_from_learned_potential": {"lattice_angstrom": [[9.567, 5.524, 0.0], [-9.567, 5.524, 0.0], [0.0, 0.0, 46.808]], "sites_fractional": [["Ga", 0.0003, 0.4995, 0.5997], ["Ga", 0.1687, 0.8344, 0.6011], ["Ga", 0.0042, 0.0024, 0.598], ["Ga", 0.1692, 0.3353, 0.597], ["Ga", 0.3366, 0.6671, 0.5996], ["Ga", 0.3319, 0.1659, 0.5989], ["Ga", 0.5029, 0.5024, 0.6004], ["Ga", 0.6694, 0.8338, 0.6007], ["Ga", 0.5011, 0.9986, 0.5995], ["Ga", 0.6688, 0.3332, 0.5974], ["Ga", 0.8369, 0.667, 0.5976], ["Ga", 0.8333, 0.1656, 0.6004], ["N", 0.1682, 0.6672, 0.5867], ["N", 0.3341, 0.9986, 0.5859], ["N", 0.1686, 0.168, 0.5847], ["N", 0.3378, 0.5024, 0.5854], ["N", 0.5034, 0.8333, 0.5862], ["N", 0.5004, 0.3342, 0.5861], ["N", 0.6699, 0.6689, 0.5858], ["N", 0.8348, 0.0003, 0.5862], ["N", 0.6676, 0.1649, 0.5856], ["N", 0.8356, 0.4998, 0.585], ["N", 0.0044, 0.8351, 0.5856], ["N", 0.998, 0.3325, 0.5856], ["Ga", 0.1669, 0.6669, 0.5445], ["Ga", 0.3332, 0.9994, 0.5442], ["Ga", 0.167, 0.1667, 0.5433], ["Ga", 0.3346, 0.5009, 0.5438], ["Ga", 0.5007, 0.8334, 0.5443], ["Ga", 0.4997, 0.3337, 0.5441], ["Ga", 0.6667, 0.6672, 0.5441], ["Ga", 0.8331, 0.9999, 0.5443], ["Ga", 0.6669, 0.1659, 0.5439], ["Ga", 0.834, 0.5, 0.5435], ["Ga", 0.0013, 0.8336, 0.5439], ["Ga", 0.999, 0.3331, 0.544], ["N", 0.0, 0.5, 0.5303], ["N", 0.1667, 0.8333, 0.5303], ["N", 0.0, 0.0, 0.5303], ["N", 0.1667, 0.3333, 0.5303], ["N", 0.3333, 0.6667, 0.5303], ["N", 0.3333, 0.1667, 0.5303], ["N", 0.5, 0.5, 0.5303], ["N", 0.6667, 0.8333, 0.5303], ["N", 0.5, 0.0, 0.5303], ["N", 0.6667, 0.3333, 0.5303], ["N", 0.8333, 0.6667, 0.5303], ["N", 0.8333, 0.1667, 0.5303], ["Ga", 0.0, 0.5, 0.4884], ["Ga", 0.1667, 0.8333, 0.4884], ["Ga", 0.0, 0.0, 0.4884], ["Ga", 0.1667, 0.3333, 0.4884], ["Ga", 0.3333, 0.6667, 0.4884], ["Ga", 0.3333, 0.1667, 0.4884], ["Ga", 0.5, 0.5, 0.4884], ["Ga", 0.6667, 0.8333, 0.4884], ["Ga", 0.5, 0.0, 0.4884], ["Ga", 0.6667, 0.3333, 0.4884], ["Ga", 0.8333, 0.6667, 0.4884], ["Ga", 0.8333, 0.1667, 0.4884], ["N", 0.1667, 0.6667, 0.4748], ["N", 0.3333, 1.0, 0.4748], ["N", 0.1667, 0.1667, 0.4748], ["N", 0.3333, 0.5, 0.4748], ["N", 0.5, 0.8333, 0.4748], ["N", 0.5, 0.3333, 0.4748], ["N", 0.6667, 0.6667, 0.4748], ["N", 0.8333, 1.0, 0.4748], ["N", 0.6667, 0.1667, 0.4748], ["N", 0.8333, 0.5, 0.4748], ["N", 0.0, 0.8333, 0.4748], ["N", 1.0, 0.3333, 0.4748], ["Ga", 0.1667, 0.6667, 0.433], ["Ga", 0.3333, 1.0, 0.433], ["Ga", 0.1667, 0.1667, 0.433], ["Ga", 0.3333, 0.5, 0.433], ["Ga", 0.5, 0.8333, 0.433], ["Ga", 0.5, 0.3333, 0.433], ["Ga", 0.6667, 0.6667, 0.433], ["Ga", 0.8333, 1.0, 0.433], ["Ga", 0.6667, 0.1667, 0.433], ["Ga", 0.8333, 0.5, 0.433], ["Ga", 0.0, 0.8333, 0.433], ["Ga", 1.0, 0.3333, 0.433], ["N", 0.0, 0.5, 0.4193], ["N", 0.1667, 0.8333, 0.4193], ["N", 0.0, 0.0, 0.4193], ["N", 0.1667, 0.3333, 0.4193], ["N", 0.3333, 0.6667, 0.4193], ["N", 0.3333, 0.1667, 0.4193], ["N", 0.5, 0.5, 0.4193], ["N", 0.6667, 0.8333, 0.4193], ["N", 0.5, 0.0, 0.4193], ["N", 0.6667, 0.3333, 0.4193], ["N", 0.8333, 0.6667, 0.4193], ["N", 0.8333, 0.1667, 0.4193], ["Ga", 0.0, 0.5, 0.3775], ["Ga", 0.1667, 0.8333, 0.3775], ["Ga", 0.0, 0.0, 0.3775], ["Ga", 0.1667, 0.3333, 0.3775], ["Ga", 0.3333, 0.6667, 0.3775], ["Ga", 0.3333, 0.1667, 0.3775], ["Ga", 0.5, 0.5, 0.3775], ["Ga", 0.6667, 0.8333, 0.3775], ["Ga", 0.5, 0.0, 0.3775], ["Ga", 0.6667, 0.3333, 0.3775], ["Ga", 0.8333, 0.6667, 0.3775], ["Ga", 0.8333, 0.1667, 0.3775], ["N", 0.1667, 0.6667, 0.3638], ["N", 0.3333, 1.0, 0.3638], ["N", 0.1667, 0.1667, 0.3638], ["N", 0.3333, 0.5, 0.3638], ["N", 0.5, 0.8333, 0.3638], ["N", 0.5, 0.3333, 0.3638], ["N", 0.6667, 0.6667, 0.3638], ["N", 0.8333, 1.0, 0.3638], ["N", 0.6667, 0.1667, 0.3638], ["N", 0.8333, 0.5, 0.3638], ["N", 0.0, 0.8333, 0.3638], ["N", 1.0, 0.3333, 0.3638], ["H", 0.3333, 1.0, 0.342], ["H", 0.1667, 0.1667, 0.342], ["H", 0.3333, 0.5, 0.342], ["H", 0.5, 0.8333, 0.342], ["H", 0.6667, 0.6667, 0.342], ["H", 0.6667, 0.1667, 0.342], ["H", 0.8333, 0.5, 0.342], ["H", 0.0, 0.8333, 0.342], ["H", 1.0, 0.3333, 0.342], ["Ga", 0.0022, 0.4994, 0.9976], ["Ga", 0.1698, 0.8338, 1.0], ["Ga", 0.0001, 0.9975, 0.9995], ["Ga", 0.167, 0.3323, 0.999], ["Ga", 0.3349, 0.6653, 0.9988], ["Ga", 0.3305, 0.1632, 0.0017], ["Ga", 0.5024, 0.5023, 0.9999], ["Ga", 0.6688, 0.8317, 0.0011], ["Ga", 0.5004, 0.0002, 0.0008], ["Ga", 0.6684, 0.3302, 0.9982], ["Ga", 0.8347, 0.6617, 0.0001], ["Ga", 0.8362, 0.1672, 0.0013], ["N", 0.1688, 0.6664, 0.0129], ["N", 0.334, 0.9987, 0.0145], ["N", 0.1638, 0.165, 0.0138], ["N", 0.3335, 0.4991, 0.0131], ["N", 0.5005, 0.8309, 0.0136], ["N", 0.5001, 0.3332, 0.0132], ["N", 0.6696, 0.6656, 0.0139], ["N", 0.8353, 0.9983, 0.0142], ["N", 0.6679, 0.1654, 0.0139], ["N", 0.8352, 0.4961, 0.013], ["N", 0.0019, 0.8322, 0.0133], ["N", 0.002, 0.3353, 0.0135], ["Ga", 0.1668, 0.6662, 0.0548], ["Ga", 0.3334, 0.9995, 0.0558], ["Ga", 0.1659, 0.1667, 0.0554], ["Ga", 0.3333, 0.4999, 0.055], ["Ga", 0.4998, 0.8326, 0.0553], ["Ga", 0.5007, 0.3338, 0.055], ["Ga", 0.6672, 0.6662, 0.0555], ["Ga", 0.8339, 0.9998, 0.0556], ["Ga", 0.6669, 0.1671, 0.0554], ["Ga", 0.8338, 0.4989, 0.0548], ["Ga", 0.0005, 0.8335, 0.0552], ["Ga", 0.0006, 0.3344, 0.0551], ["N", 0.0, 0.5, 0.0692], ["N", 0.1667, 0.8333, 0.0692], ["N", 0.0, 0.0, 0.0692], ["N", 0.1667, 0.3333, 0.0692], ["N", 0.3333, 0.6667, 0.0692], ["N", 0.3333, 0.1667, 0.0692], ["N", 0.5, 0.5, 0.0692], ["N", 0.6667, 0.8333, 0.0692], ["N", 0.5, 0.0, 0.0692], ["N", 0.6667, 0.3333, 0.0692], ["N", 0.8333, 0.6667, 0.0692], ["N", 0.8333, 0.1667, 0.0692], ["Ga", 0.0, 0.5, 0.111], ["Ga", 0.1667, 0.8333, 0.111], ["Ga", 0.0, 0.0, 0.111], ["Ga", 0.1667, 0.3333, 0.111], ["Ga", 0.3333, 0.6667, 0.111], ["Ga", 0.3333, 0.1667, 0.111], ["Ga", 0.5, 0.5, 0.111], ["Ga", 0.6667, 0.8333, 0.111], ["Ga", 0.5, 0.0, 0.111], ["Ga", 0.6667, 0.3333, 0.111], ["Ga", 0.8333, 0.6667, 0.111], ["Ga", 0.8333, 0.1667, 0.111], ["N", 0.1667, 0.6667, 0.1246], ["N", 0.3333, 1.0, 0.1246], ["N", 0.1667, 0.1667, 0.1246], ["N", 0.3333, 0.5, 0.1246], ["N", 0.5, 0.8333, 0.1246], ["N", 0.5, 0.3333, 0.1246], ["N", 0.6667, 0.6667, 0.1246], ["N", 0.8333, 1.0, 0.1246], ["N", 0.6667, 0.1667, 0.1246], ["N", 0.8333, 0.5, 0.1246], ["N", 0.0, 0.8333, 0.1246], ["N", 1.0, 0.3333, 0.1246], ["Ga", 0.1667, 0.6667, 0.1665], ["Ga", 0.3333, 1.0, 0.1665], ["Ga", 0.1667, 0.1667, 0.1665], ["Ga", 0.3333, 0.5, 0.1665], ["Ga", 0.5, 0.8333, 0.1665], ["Ga", 0.5, 0.3333, 0.1665], ["Ga", 0.6667, 0.6667, 0.1665], ["Ga", 0.8333, 1.0, 0.1665], ["Ga", 0.6667, 0.1667, 0.1665], ["Ga", 0.8333, 0.5, 0.1665], ["Ga", 0.0, 0.8333, 0.1665], ["Ga", 1.0, 0.3333, 0.1665], ["N", 0.0, 0.5, 0.1801], ["N", 0.1667, 0.8333, 0.1801], ["N", 0.0, 0.0, 0.1801], ["N", 0.1667, 0.3333, 0.1801], ["N", 0.3333, 0.6667, 0.1801], ["N", 0.3333, 0.1667, 0.1801], ["N", 0.5, 0.5, 0.1801], ["N", 0.6667, 0.8333, 0.1801], ["N", 0.5, 0.0, 0.1801], ["N", 0.6667, 0.3333, 0.1801], ["N", 0.8333, 0.6667, 0.1801], ["N", 0.8333, 0.1667, 0.1801], ["Ga", 0.0, 0.5, 0.2219], ["Ga", 0.1667, 0.8333, 0.2219], ["Ga", 0.0, 0.0, 0.2219], ["Ga", 0.1667, 0.3333, 0.2219], ["Ga", 0.3333, 0.6667, 0.2219], ["Ga", 0.3333, 0.1667, 0.2219], ["Ga", 0.5, 0.5, 0.2219], ["Ga", 0.6667, 0.8333, 0.2219], ["Ga", 0.5, 0.0, 0.2219], ["Ga", 0.6667, 0.3333, 0.2219], ["Ga", 0.8333, 0.6667, 0.2219], ["Ga", 0.8333, 0.1667, 0.2219], ["N", 0.1667, 0.6667, 0.2356], ["N", 0.3333, 1.0, 0.2356], ["N", 0.1667, 0.1667, 0.2356], ["N", 0.3333, 0.5, 0.2356], ["N", 0.5, 0.8333, 0.2356], ["N", 0.5, 0.3333, 0.2356], ["N", 0.6667, 0.6667, 0.2356], ["N", 0.8333, 1.0, 0.2356], ["N", 0.6667, 0.1667, 0.2356], ["N", 0.8333, 0.5, 0.2356], ["N", 0.0, 0.8333, 0.2356], ["N", 1.0, 0.3333, 0.2356], ["H", 0.3333, 1.0, 0.2574], ["H", 0.1667, 0.1667, 0.2574], ["H", 0.3333, 0.5, 0.2574], ["H", 0.5, 0.8333, 0.2574], ["H", 0.6667, 0.6667, 0.2574], ["H", 0.6667, 0.1667, 0.2574], ["H", 0.8333, 0.5, 0.2574], ["H", 0.0, 0.8333, 0.2574], ["H", 1.0, 0.3333, 0.2574], ["O", 0.5071, 0.3156, 0.6899], ["Sc", 0.6795, 0.9972, 0.6705], ["Zn", 0.0155, 0.6744, 0.9412], ["O", 0.1052, 0.0347, 0.8279], ["O", 0.8375, 0.1486, 0.9622], ["Sc", 0.4055, 0.1327, 0.8777], ["Sc", 0.992, 0.1967, 0.7141], ["O", 0.1929, 0.6743, 0.9099], ["O", 0.947, 0.7171, 0.806], ["O", 0.994, 0.8191, 0.9143], ["Sc", 0.2483, 0.3058, 0.8922], ["Sc", 0.4101, 0.6819, 0.8294], ["Zn", 0.6762, 0.5019, 0.6552], ["O", 0.6586, 0.1752, 0.8055], ["O", 0.507, 0.4714, 0.7357], ["Sc", 0.7864, 0.7537, 0.8196], ["Sc", 0.4979, 0.1733, 0.6574], ["O", 0.672, 0.3302, 0.6372], ["Sc", 0.1667, 0.4957, 0.9332], ["O", 0.7586, 0.057, 0.8503], ["Sc", 0.2533, 0.7845, 0.8728], ["O", 0.9889, 0.8371, 0.6847], ["O", 0.998, 0.3273, 0.6845], ["O", 0.34, 0.6653, 0.6395], ["O", 0.8533, 0.668, 0.7392], ["O", 0.9975, 0.4984, 0.64], ["O", 0.1632, 0.3414, 0.6357], ["O", 0.1727, 0.6578, 0.6852], ["O", 0.6438, 0.3207, 0.7454], ["O", 0.7247, 0.4898, 0.8354], ["Sc", 0.2267, 0.251, 0.8227], ["O", 0.5189, 0.8478, 0.916], ["O", 0.5265, 0.5252, 0.6394], ["O", 0.3028, 0.9595, 0.9044], ["O", 0.1994, 0.636, 0.8418], ["O", 0.5797, 0.647, 0.8279], ["O", 0.8472, 0.6652, 0.9609], ["Sc", 0.8434, 0.8137, 0.7129], ["O", 0.4031, 0.2615, 0.9084], ["Sc", 0.6928, 0.1826, 0.7644], ["Sc", 0.9162, 0.0598, 0.8253], ["O", 0.518, 0.0328, 0.7471], ["O", 0.1822, 0.8448, 0.9597], ["O", 0.5082, 0.5095, 0.96], ["Sc", 0.0037, 0.6549, 0.7678], ["O", 0.877, 0.2148, 0.7486], ["Sc", 0.6703, 0.8774, 0.8823], ["O", 0.8352, 0.9956, 0.6983], ["O", 0.3002, 0.4638, 0.8301], ["O", 0.0558, 0.5375, 0.7444], ["Sc", 0.5104, 0.6587, 0.6679], ["Sc", 0.479, 0.3311, 0.7636], ["O", 0.1644, 0.3573, 0.736], ["Sc", 0.342, 0.8348, 0.6652], ["Sc", 0.3359, 0.337, 0.7092], ["Sc", 0.0374, 0.3717, 0.7679], ["O", 0.6439, 0.3137, 0.9599], ["O", 0.0254, 0.5188, 0.9583], ["Sc", 0.479, 0.1421, 0.7173], ["O", 0.9134, 0.3872, 0.8549], ["Sc", 0.8293, 0.8017, 0.9383], ["O", 0.5004, 0.998, 0.6392], ["O", 0.9983, 0.992, 0.9586], ["Sc", 0.8274, 0.3285, 0.666], ["Sc", 0.0975, 0.4237, 0.8328], ["O", 0.4964, 0.9843, 0.9616], ["Sc", 0.3428, 0.8348, 0.9359], ["Sc", 0.1706, 0.0187, 0.6671], ["Sc", 0.9461, 0.5785, 0.8355], ["Sc", 0.995, 0.1637, 0.9383], ["Sc", 0.5508, 0.0095, 0.8353], ["O", 0.5048, 0.8301, 0.6836], ["O", 0.0592, 0.2626, 0.8019], ["O", 0.3538, 0.2786, 0.8574], ["Sc", 0.8976, 0.2189, 0.8785], ["O", 0.6801, 0.8385, 0.6412], ["O", 0.345, 0.0123, 0.6855], ["O", 0.0121, 0.0077, 0.6381], ["O", 0.3157, 0.1549, 0.9624], ["Zn", 0.7181, 0.3062, 0.8378], ["O", 0.4676, 0.8502, 0.8042], ["Sc", 0.2243, 0.5678, 0.7214], ["O", 0.0675, 0.7767, 0.8568], ["O", 0.1483, 0.3273, 0.9598], ["Zn", 0.8489, 0.8326, 0.6525], ["O", 0.6769, 0.7296, 0.9076], ["O", 0.8306, 0.1595, 0.6407], ["O", 0.1139, 0.0964, 0.904], ["O", 0.8475, 0.8738, 0.8562], ["O", 0.8073, 0.0465, 0.9083], ["O", 0.8234, 0.9135, 0.7979], ["O", 0.8491, 0.6665, 0.6372], ["O", 0.1453, 0.1677, 0.6903], ["Sc", 0.487, 0.3248, 0.9462], ["Zn", 0.0192, 0.178, 0.6544], ["Sc", 0.4978, 0.6508, 0.9325], ["O", 0.0483, 0.3184, 0.9086], ["Sc", 0.3816, 0.8539, 0.7677], ["O", 0.6841, 0.6651, 0.6914], ["O", 0.19, 0.8293, 0.7781], ["O", 0.3376, 0.4979, 0.9098], ["O", 0.6756, 0.8314, 0.9609], ["O", 0.3278, 0.5079, 0.6886], ["Sc", 0.6643, 0.9955, 0.943], ["Sc", 0.6888, 0.497, 0.7174], ["Sc", 0.1577, 0.8901, 0.8182], ["O", 0.8194, 0.4967, 0.6842], ["O", 0.0656, 0.2405, 0.8562], ["O", 0.3575, 0.6984, 0.7464], ["O", 0.4814, 0.8252, 0.8605], ["O", 0.9956, 0.4915, 0.8001], ["O", 0.3366, 0.9693, 0.8433], ["Sc", 0.1726, 0.4922, 0.6597], ["O", 0.3473, 0.1909, 0.7373], ["O", 0.3233, 0.1477, 0.6382], ["Sc", 0.1814, 0.0065, 0.9352], ["O", 0.6542, 0.1637, 0.6854], ["Sc", 0.0025, 0.6654, 0.6663], ["Sc", 0.5193, 0.4487, 0.836], ["Sc", 0.0206, 0.9153, 0.8771], ["O", 0.5885, 0.1724, 0.8651], ["O", 0.1663, 0.8314, 0.6415], ["O", 0.3388, 0.6629, 0.9583], ["O", 0.4178, 0.3246, 0.8032]]}, "structure_after_r2scan": {"lattice_angstrom": [[9.567, 5.524, 0.0], [-9.567, 5.524, 0.0], [0.0, 0.0, 46.808]], "sites_fractional": [["Ga", 0.9986, 0.4988, 0.5999], ["Ga", 0.167, 0.8337, 0.6012], ["Ga", 0.0026, 0.0019, 0.5983], ["Ga", 0.1676, 0.3345, 0.5974], ["Ga", 0.335, 0.6662, 0.5997], ["Ga", 0.3301, 0.1651, 0.599], ["Ga", 0.5014, 0.5018, 0.6004], ["Ga", 0.6678, 0.8333, 0.6008], ["Ga", 0.4995, 0.9981, 0.5996], ["Ga", 0.6673, 0.3327, 0.5976], ["Ga", 0.8354, 0.6664, 0.5979], ["Ga", 0.8318, 0.165, 0.6006], ["N", 0.1668, 0.6665, 0.5868], ["N", 0.3327, 0.998, 0.586], ["N", 0.1671, 0.1675, 0.5848], ["N", 0.3363, 0.5017, 0.5855], ["N", 0.5018, 0.8327, 0.5863], ["N", 0.4989, 0.3334, 0.5861], ["N", 0.6686, 0.6685, 0.5858], ["N", 0.8334, 0.9999, 0.5863], ["N", 0.6663, 0.1644, 0.5857], ["N", 0.8343, 0.4994, 0.5852], ["N", 0.003, 0.8347, 0.5857], ["N", 0.9967, 0.3321, 0.5857], ["Ga", 0.1667, 0.6669, 0.5446], ["Ga", 0.333, 0.9993, 0.5443], ["Ga", 0.1669, 0.1667, 0.5435], ["Ga", 0.3344, 0.5007, 0.544], ["Ga", 0.5005, 0.8333, 0.5443], ["Ga", 0.4995, 0.3337, 0.5442], ["Ga", 0.6667, 0.6672, 0.5442], ["Ga", 0.8329, 1.0, 0.5443], ["Ga", 0.6668, 0.1659, 0.544], ["Ga", 0.834, 0.5, 0.5436], ["Ga", 0.0011, 0.8337, 0.544], ["Ga", 0.9988, 0.3331, 0.5441], ["N", 0.0, 0.5, 0.5303], ["N", 0.1667, 0.8333, 0.5303], ["N", 0.0, 0.0, 0.5303], ["N", 0.1667, 0.3333, 0.5303], ["N", 0.3333, 0.6667, 0.5303], ["N", 0.3333, 0.1667, 0.5303], ["N", 0.5, 0.5, 0.5303], ["N", 0.6667, 0.8333, 0.5303], ["N", 0.5, 0.0, 0.5303], ["N", 0.6667, 0.3333, 0.5303], ["N", 0.8333, 0.6667, 0.5303], ["N", 0.8333, 0.1667, 0.5303], ["Ga", 0.0, 0.5, 0.4884], ["Ga", 0.1667, 0.8333, 0.4884], ["Ga", 0.0, 0.0, 0.4884], ["Ga", 0.1667, 0.3333, 0.4884], ["Ga", 0.3333, 0.6667, 0.4884], ["Ga", 0.3333, 0.1667, 0.4884], ["Ga", 0.5, 0.5, 0.4884], ["Ga", 0.6667, 0.8333, 0.4884], ["Ga", 0.5, 0.0, 0.4884], ["Ga", 0.6667, 0.3333, 0.4884], ["Ga", 0.8333, 0.6667, 0.4884], ["Ga", 0.8333, 0.1667, 0.4884], ["N", 0.1667, 0.6667, 0.4748], ["N", 0.3333, 1.0, 0.4748], ["N", 0.1667, 0.1667, 0.4748], ["N", 0.3333, 0.5, 0.4748], ["N", 0.5, 0.8333, 0.4748], ["N", 0.5, 0.3333, 0.4748], ["N", 0.6667, 0.6667, 0.4748], ["N", 0.8333, 1.0, 0.4748], ["N", 0.6667, 0.1667, 0.4748], ["N", 0.8333, 0.5, 0.4748], ["N", 0.0, 0.8333, 0.4748], ["N", 1.0, 0.3333, 0.4748], ["Ga", 0.1667, 0.6667, 0.433], ["Ga", 0.3333, 1.0, 0.433], ["Ga", 0.1667, 0.1667, 0.433], ["Ga", 0.3333, 0.5, 0.433], ["Ga", 0.5, 0.8333, 0.433], ["Ga", 0.5, 0.3333, 0.433], ["Ga", 0.6667, 0.6667, 0.433], ["Ga", 0.8333, 1.0, 0.433], ["Ga", 0.6667, 0.1667, 0.433], ["Ga", 0.8333, 0.5, 0.433], ["Ga", 0.0, 0.8333, 0.433], ["Ga", 1.0, 0.3333, 0.433], ["N", 0.0, 0.5, 0.4193], ["N", 0.1667, 0.8333, 0.4193], ["N", 0.0, 0.0, 0.4193], ["N", 0.1667, 0.3333, 0.4193], ["N", 0.3333, 0.6667, 0.4193], ["N", 0.3333, 0.1667, 0.4193], ["N", 0.5, 0.5, 0.4193], ["N", 0.6667, 0.8333, 0.4193], ["N", 0.5, 0.0, 0.4193], ["N", 0.6667, 0.3333, 0.4193], ["N", 0.8333, 0.6667, 0.4193], ["N", 0.8333, 0.1667, 0.4193], ["Ga", 0.0, 0.5, 0.3775], ["Ga", 0.1667, 0.8333, 0.3775], ["Ga", 0.0, 0.0, 0.3775], ["Ga", 0.1667, 0.3333, 0.3775], ["Ga", 0.3333, 0.6667, 0.3775], ["Ga", 0.3333, 0.1667, 0.3775], ["Ga", 0.5, 0.5, 0.3775], ["Ga", 0.6667, 0.8333, 0.3775], ["Ga", 0.5, 0.0, 0.3775], ["Ga", 0.6667, 0.3333, 0.3775], ["Ga", 0.8333, 0.6667, 0.3775], ["Ga", 0.8333, 0.1667, 0.3775], ["N", 0.1667, 0.6667, 0.3638], ["N", 0.3333, 1.0, 0.3638], ["N", 0.1667, 0.1667, 0.3638], ["N", 0.3333, 0.5, 0.3638], ["N", 0.5, 0.8333, 0.3638], ["N", 0.5, 0.3333, 0.3638], ["N", 0.6667, 0.6667, 0.3638], ["N", 0.8333, 1.0, 0.3638], ["N", 0.6667, 0.1667, 0.3638], ["N", 0.8333, 0.5, 0.3638], ["N", 0.0, 0.8333, 0.3638], ["N", 1.0, 0.3333, 0.3638], ["H", 0.3333, 1.0, 0.342], ["H", 0.1667, 0.1667, 0.342], ["H", 0.3333, 0.5, 0.342], ["H", 0.5, 0.8333, 0.342], ["H", 0.6667, 0.6667, 0.342], ["H", 0.6667, 0.1667, 0.342], ["H", 0.8333, 0.5, 0.342], ["H", 0.0, 0.8333, 0.342], ["H", 1.0, 0.3333, 0.342], ["Ga", 0.0004, 0.5016, 0.9977], ["Ga", 0.1685, 0.8364, 0.9997], ["Ga", 0.9988, 0.9994, 0.9995], ["Ga", 0.1647, 0.3335, 0.999], ["Ga", 0.3331, 0.6669, 0.9989], ["Ga", 0.3292, 0.1651, 0.0022], ["Ga", 0.5006, 0.5036, 1.0], ["Ga", 0.6673, 0.8332, 0.0012], ["Ga", 0.4985, 0.0014, 0.001], ["Ga", 0.6656, 0.3315, 0.998], ["Ga", 0.833, 0.6635, 0.0004], ["Ga", 0.8342, 0.1685, 0.0015], ["N", 0.1676, 0.6688, 0.0128], ["N", 0.3327, 0.0002, 0.0145], ["N", 0.162, 0.1666, 0.0139], ["N", 0.3318, 0.5004, 0.013], ["N", 0.4992, 0.8323, 0.0136], ["N", 0.4988, 0.335, 0.0134], ["N", 0.6679, 0.667, 0.014], ["N", 0.8341, 0.9997, 0.0142], ["N", 0.6661, 0.167, 0.0138], ["N", 0.833, 0.4972, 0.0129], ["N", 0.0008, 0.834, 0.0133], ["N", 0.0003, 0.337, 0.0134], ["Ga", 0.1667, 0.6667, 0.0547], ["Ga", 0.3331, 0.9996, 0.0559], ["Ga", 0.1654, 0.1669, 0.0554], ["Ga", 0.3329, 0.5, 0.0549], ["Ga", 0.4995, 0.8328, 0.0553], ["Ga", 0.5006, 0.3341, 0.0551], ["Ga", 0.6669, 0.6665, 0.0555], ["Ga", 0.8338, 1.0, 0.0556], ["Ga", 0.6666, 0.1672, 0.0553], ["Ga", 0.8335, 0.499, 0.0547], ["Ga", 0.0004, 0.8337, 0.0551], ["Ga", 0.0005, 0.3346, 0.055], ["N", 0.0, 0.5, 0.0692], ["N", 0.1667, 0.8333, 0.0692], ["N", 0.0, 0.0, 0.0692], ["N", 0.1667, 0.3333, 0.0692], ["N", 0.3333, 0.6667, 0.0692], ["N", 0.3333, 0.1667, 0.0692], ["N", 0.5, 0.5, 0.0692], ["N", 0.6667, 0.8333, 0.0692], ["N", 0.5, 0.0, 0.0692], ["N", 0.6667, 0.3333, 0.0692], ["N", 0.8333, 0.6667, 0.0692], ["N", 0.8333, 0.1667, 0.0692], ["Ga", 0.0, 0.5, 0.111], ["Ga", 0.1667, 0.8333, 0.111], ["Ga", 0.0, 0.0, 0.111], ["Ga", 0.1667, 0.3333, 0.111], ["Ga", 0.3333, 0.6667, 0.111], ["Ga", 0.3333, 0.1667, 0.111], ["Ga", 0.5, 0.5, 0.111], ["Ga", 0.6667, 0.8333, 0.111], ["Ga", 0.5, 0.0, 0.111], ["Ga", 0.6667, 0.3333, 0.111], ["Ga", 0.8333, 0.6667, 0.111], ["Ga", 0.8333, 0.1667, 0.111], ["N", 0.1667, 0.6667, 0.1246], ["N", 0.3333, 1.0, 0.1246], ["N", 0.1667, 0.1667, 0.1246], ["N", 0.3333, 0.5, 0.1246], ["N", 0.5, 0.8333, 0.1246], ["N", 0.5, 0.3333, 0.1246], ["N", 0.6667, 0.6667, 0.1246], ["N", 0.8333, 1.0, 0.1246], ["N", 0.6667, 0.1667, 0.1246], ["N", 0.8333, 0.5, 0.1246], ["N", 0.0, 0.8333, 0.1246], ["N", 1.0, 0.3333, 0.1246], ["Ga", 0.1667, 0.6667, 0.1665], ["Ga", 0.3333, 1.0, 0.1665], ["Ga", 0.1667, 0.1667, 0.1665], ["Ga", 0.3333, 0.5, 0.1665], ["Ga", 0.5, 0.8333, 0.1665], ["Ga", 0.5, 0.3333, 0.1665], ["Ga", 0.6667, 0.6667, 0.1665], ["Ga", 0.8333, 1.0, 0.1665], ["Ga", 0.6667, 0.1667, 0.1665], ["Ga", 0.8333, 0.5, 0.1665], ["Ga", 0.0, 0.8333, 0.1665], ["Ga", 1.0, 0.3333, 0.1665], ["N", 0.0, 0.5, 0.1801], ["N", 0.1667, 0.8333, 0.1801], ["N", 0.0, 0.0, 0.1801], ["N", 0.1667, 0.3333, 0.1801], ["N", 0.3333, 0.6667, 0.1801], ["N", 0.3333, 0.1667, 0.1801], ["N", 0.5, 0.5, 0.1801], ["N", 0.6667, 0.8333, 0.1801], ["N", 0.5, 0.0, 0.1801], ["N", 0.6667, 0.3333, 0.1801], ["N", 0.8333, 0.6667, 0.1801], ["N", 0.8333, 0.1667, 0.1801], ["Ga", 0.0, 0.5, 0.2219], ["Ga", 0.1667, 0.8333, 0.2219], ["Ga", 0.0, 0.0, 0.2219], ["Ga", 0.1667, 0.3333, 0.2219], ["Ga", 0.3333, 0.6667, 0.2219], ["Ga", 0.3333, 0.1667, 0.2219], ["Ga", 0.5, 0.5, 0.2219], ["Ga", 0.6667, 0.8333, 0.2219], ["Ga", 0.5, 0.0, 0.2219], ["Ga", 0.6667, 0.3333, 0.2219], ["Ga", 0.8333, 0.6667, 0.2219], ["Ga", 0.8333, 0.1667, 0.2219], ["N", 0.1667, 0.6667, 0.2356], ["N", 0.3333, 1.0, 0.2356], ["N", 0.1667, 0.1667, 0.2356], ["N", 0.3333, 0.5, 0.2356], ["N", 0.5, 0.8333, 0.2356], ["N", 0.5, 0.3333, 0.2356], ["N", 0.6667, 0.6667, 0.2356], ["N", 0.8333, 1.0, 0.2356], ["N", 0.6667, 0.1667, 0.2356], ["N", 0.8333, 0.5, 0.2356], ["N", 0.0, 0.8333, 0.2356], ["N", 1.0, 0.3333, 0.2356], ["H", 0.3333, 1.0, 0.2574], ["H", 0.1667, 0.1667, 0.2574], ["H", 0.3333, 0.5, 0.2574], ["H", 0.5, 0.8333, 0.2574], ["H", 0.6667, 0.6667, 0.2574], ["H", 0.6667, 0.1667, 0.2574], ["H", 0.8333, 0.5, 0.2574], ["H", 0.0, 0.8333, 0.2574], ["H", 1.0, 0.3333, 0.2574], ["O", 0.5028, 0.3148, 0.6898], ["Sc", 0.6755, 0.9963, 0.6703], ["Zn", 0.0121, 0.6801, 0.9412], ["O", 0.099, 0.0394, 0.828], ["O", 0.8317, 0.1487, 0.9624], ["Sc", 0.3935, 0.133, 0.8764], ["Sc", 0.9861, 0.1953, 0.7145], ["O", 0.189, 0.6767, 0.91], ["O", 0.9404, 0.7192, 0.8063], ["O", 0.9907, 0.8215, 0.9143], ["Sc", 0.2349, 0.306, 0.8921], ["Sc", 0.4, 0.6849, 0.8299], ["Zn", 0.6727, 0.5021, 0.6557], ["O", 0.6483, 0.1796, 0.8052], ["O", 0.5006, 0.469, 0.7357], ["Sc", 0.7764, 0.7512, 0.8207], ["Sc", 0.4945, 0.1732, 0.6574], ["O", 0.6685, 0.3296, 0.6373], ["Sc", 0.1616, 0.4981, 0.9333], ["O", 0.7492, 0.059, 0.8504], ["Sc", 0.2477, 0.7882, 0.873], ["O", 0.9857, 0.8357, 0.6849], ["O", 0.9938, 0.3261, 0.6847], ["O", 0.3366, 0.6641, 0.6396], ["O", 0.8452, 0.6665, 0.7393], ["O", 0.9942, 0.4977, 0.6403], ["O", 0.16, 0.3398, 0.636], ["O", 0.1697, 0.6579, 0.6852], ["O", 0.6373, 0.3204, 0.7454], ["O", 0.7165, 0.4975, 0.8352], ["Sc", 0.2186, 0.2546, 0.8225], ["O", 0.514, 0.8485, 0.916], ["O", 0.5225, 0.5237, 0.6394], ["O", 0.296, 0.9597, 0.9037], ["O", 0.1865, 0.6366, 0.8419], ["O", 0.5708, 0.6535, 0.8309], ["O", 0.8437, 0.6694, 0.9612], ["Sc", 0.8384, 0.8117, 0.7129], ["O", 0.3759, 0.2442, 0.9095], ["Sc", 0.6853, 0.182, 0.7644], ["Sc", 0.9076, 0.0593, 0.8256], ["O", 0.5093, 0.0334, 0.7476], ["O", 0.1805, 0.8514, 0.9594], ["O", 0.5032, 0.5103, 0.9601], ["Sc", 0.9975, 0.654, 0.7683], ["O", 0.8701, 0.2152, 0.7485], ["Sc", 0.6616, 0.8786, 0.8823], ["O", 0.8315, 0.9946, 0.6982], ["O", 0.2905, 0.4665, 0.83], ["O", 0.0507, 0.5383, 0.7443], ["Sc", 0.5061, 0.6578, 0.6678], ["Sc", 0.472, 0.3292, 0.7638], ["O", 0.1582, 0.3564, 0.7361], ["Sc", 0.3382, 0.834, 0.6652], ["Sc", 0.3309, 0.3362, 0.7091], ["Sc", 0.0309, 0.3721, 0.7676], ["O", 0.6368, 0.3162, 0.9598], ["O", 0.0227, 0.5244, 0.9584], ["Sc", 0.4734, 0.1413, 0.7172], ["O", 0.9027, 0.3888, 0.8546], ["Sc", 0.8269, 0.8057, 0.9385], ["O", 0.4972, 0.997, 0.6393], ["O", 0.9958, 0.9963, 0.9586], ["Sc", 0.8235, 0.3278, 0.6662], ["Sc", 0.0876, 0.4248, 0.8324], ["O", 0.4918, 0.9849, 0.9617], ["Sc", 0.338, 0.8369, 0.9359], ["Sc", 0.1661, 0.0173, 0.6671], ["Sc", 0.9433, 0.5834, 0.8356], ["Sc", 0.9887, 0.1657, 0.9383], ["Sc", 0.5424, 0.0137, 0.8353], ["O", 0.501, 0.8293, 0.6837], ["O", 0.05, 0.2635, 0.802], ["O", 0.3467, 0.2847, 0.8577], ["Sc", 0.8888, 0.222, 0.8786], ["O", 0.6766, 0.8377, 0.6413], ["O", 0.3406, 0.0114, 0.6855], ["O", 0.0079, 0.0063, 0.6383], ["O", 0.3134, 0.159, 0.9632], ["Zn", 0.7083, 0.3128, 0.8374], ["O", 0.4583, 0.8531, 0.8046], ["Sc", 0.2196, 0.5678, 0.7216], ["O", 0.0612, 0.7804, 0.8568], ["O", 0.1428, 0.3288, 0.9598], ["Zn", 0.8449, 0.8314, 0.6528], ["O", 0.6736, 0.7335, 0.9077], ["O", 0.8272, 0.1588, 0.6408], ["O", 0.0988, 0.0963, 0.904], ["O", 0.8409, 0.8771, 0.8564], ["O", 0.7993, 0.0499, 0.9081], ["O", 0.8133, 0.911, 0.7989], ["O", 0.8457, 0.6658, 0.6375], ["O", 0.1404, 0.1666, 0.6903], ["Sc", 0.4799, 0.3261, 0.9457], ["Zn", 0.0154, 0.1768, 0.655], ["Sc", 0.4935, 0.6527, 0.9327], ["O", 0.042, 0.3216, 0.9085], ["Sc", 0.3737, 0.853, 0.7678], ["O", 0.6804, 0.6638, 0.6911], ["O", 0.1828, 0.8285, 0.7785], ["O", 0.3323, 0.4977, 0.9102], ["O", 0.672, 0.8331, 0.961], ["O", 0.324, 0.508, 0.6888], ["Sc", 0.6592, 0.9969, 0.943], ["Sc", 0.6837, 0.495, 0.7176], ["Sc", 0.1487, 0.8929, 0.8181], ["O", 0.8155, 0.4952, 0.6845], ["O", 0.0572, 0.2435, 0.8563], ["O", 0.3515, 0.6958, 0.7472], ["O", 0.4684, 0.8295, 0.8609], ["O", 0.9892, 0.494, 0.7998], ["O", 0.3282, 0.9747, 0.843], ["Sc", 0.1689, 0.4906, 0.6599], ["O", 0.3404, 0.1893, 0.7373], ["O", 0.3196, 0.1462, 0.6382], ["Sc", 0.1851, 0.0186, 0.9343], ["O", 0.6493, 0.1627, 0.6854], ["Sc", 0.999, 0.6645, 0.6665], ["Sc", 0.5094, 0.4534, 0.8364], ["Sc", 0.0126, 0.9164, 0.8776], ["O", 0.5794, 0.1781, 0.8648], ["O", 0.163, 0.8299, 0.6415], ["O", 0.3354, 0.6653, 0.9584], ["O", 0.4106, 0.3305, 0.8031]]}, "definitions": "The barrier for holes is the channel's valence edge less the insulator's, and that for electrons is the insulator's conduction edge less the channel's. By our own rule, the glass's valence edge passes over one filled level for every 20 anions, which in oxides usually puts it 0.2 to 0.7 eV under the highest, and with nitrogen can put it further. Its conduction edge passes over up to as many empty levels that are spread over fewer than ten atoms.", "run_times": ["r²SCAN and HSE06 on the channel's crystal (4 atoms): 11 s on 16 vCPUs (Intel Xeon).", "melt, quench and vibrations of the glass with PET-MAD, 6 runs (108 atoms): 1,256 to 1,383 s each on 4 vCPUs (Intel Xeon).", "r²SCAN relaxation of the glass in the DFT code, 6 runs (108 atoms): 131 to 794 s each on 16 vCPUs (AMD EPYC, Intel Xeon).", "levels of the glass in the DFT code, once with HSE06 and twice with dielectric-dependent PBE0, 6 runs (108 atoms): 281 to 437 s each on 16 vCPUs (AMD EPYC, Intel Xeon).", "melt and quench of the insulator on the channel with PET-MAD, 10 runs (292 atoms): 630 to 2,681 s each on 16 vCPUs (AMD EPYC, Intel Xeon).", "r²SCAN relaxation of the stack in the DFT code, 10 runs (382 atoms): 422 to 757 s each on 16 vCPUs (AMD EPYC, Intel Xeon)."]}